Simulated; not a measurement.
{"property": "migration barrier of a dopant or an impurity", "host": "CaF2", "host_structure": "fluorite-type", "guest": "Co", "defect": "interstitial Co", "charge": 1, "unpaired_electrons": 2, "choice_of_charge": "A rough first look in r²SCAN tried the charges +3, +2, +1 and 0. This one was taken as the lowest of those over part of the gap. It needn't be the stable one at a given Fermi level.", "definition": "The highest point of the lowest path that was found on which the guest can travel without end in at least one direction, counted from the defect's lowest form (a form is a relaxed local minimum), at a fixed charge and spin. As for diffusion in equilibrium, the path needn't pass through that form, though a guest that starts there has to get out of it first. The guest may take a host atom's site while that atom stays beside it (within 3.3 Å for the lowest form, unless the path has a lower one, and about 4.7 Å on the way, or 0.3 Å more in the larger cell). It leaves out the energy to form the defect, and any trapping at others.", "method": "Plane-wave PAW DFT in our DFT code, on the host's r²SCAN lattice, with the supercell fixed and all atoms free. Forms were relaxed from many starts and joined by climbing-image elastic bands, in r²SCAN at 420 eV, in 81 sites with one mean-value k-point. The search then went on from its low forms and hops in 324 sites with the Γ point. In all it took 63 relaxations and 36 bands in r²SCAN. r²SCAN's barrier is from single points on the deciding structures, at 520 eV with one mean-value k-point. HSE06's adds to each of those the change from r²SCAN to HSE06 in the 81-site cell, where both relaxed the forms and the bands. HSE06 had no search of its own. The number of unpaired electrons was held, and a path on which it changes could be lower. A charged cell has a uniform background, and no correction, which would nearly cancel in a barrier. There is no zero-point, thermal, spin–orbit or added dispersion term.", "known_errors": "Against measured barriers of interstitials, r²SCAN missed 13 in covalent semiconductors, mostly silicon, by 0.11 eV on average (at worst 0.75 too low); 5 of H, Li and He in TiO₂, SnO₂ and In₂O₃ by 0.42 eV on average (at worst 1.15 too low); and 10 loosely measured ones, most in nitrides, by 0.43 eV on average (at worst 1.15 too low). HSE06 did about as well. None was of a halogen or in HfO₂, ZrO₂ or Al₂O₃, and a measured barrier can include trapping or be along a harder direction. The search can miss a lower form or path. A second one, with other random starts and twice the effort, moved 3 of 97 barriers by over 0.1 eV. VASP, on the same structures, came within 0.02 eV of 18 r²SCAN barriers of closed-shell defects in hosts with a gap, on average, and 0.11 at worst.", "migration_barrier_eV": {"r2SCAN": 1.79, "HSE06": 1.81}, "r2SCAN_barrier_is_for_travel": "in all three dimensions", "directions": {"about": "These are r²SCAN's as relaxed, and those by extent count from form A. Directions and planes are in the conventional cell, and stand for their equivalents, which together may span more dimensions than one path does. All but the lowest had a lighter search, and so are upper bounds.", "r2SCAN_barriers_by_extent_of_travel_eV": {"in all three dimensions": 1.79}}, "path": {"about": "Structures and energies here are r²SCAN's as relaxed, before the final single points, and energies count from form A. A letter stands for all of a form's copies by symmetry, and a hop may be taken either way. Up to five of the lowest forms are listed, with those on the path. Other atoms than those named may lie well off their sites.", "forms": {"A": {"r2SCAN_energy_eV": 0.0, "is": "Co between the sites. Nearest to the guest are 6 F at 2.22 Å and 2 F at 2.49 to 2.51 Å."}, "B": {"r2SCAN_energy_eV": 1.6, "is": "Co between the sites, with a displaced Ca atom 3.2 Å from it. Nearest to the guest are 4 F at 1.97 to 2.08 Å."}, "C": {"r2SCAN_energy_eV": 1.94, "is": "Co 0.3 Å from a site of F, with a displaced F atom 1.9 Å from it. Nearest to the guest are 1 F at 1.86 Å and 3 F at 2.08 to 2.09 Å."}, "D": {"r2SCAN_energy_eV": 2.28, "is": "Co between the sites, with a displaced Ca atom 2.9 Å from it. Nearest to the guest are 4 F at 1.96 to 2.16 Å."}}, "hops": [{"hop": 1, "between": ["A", "A"], "largest_moves": "Co by 3.8 Å", "r2SCAN_energies_along_it_eV": [0.0, 0.01, 0.37, 1.32, 1.79, 1.57, 0.6, 0.18, 0.02, 0.0], "is_the_highest": true, "its_moments_or_occupations_change_on_the_way": true}], "a_sequence_of_hops_that_repeats": [1], "at_the_highest_saddle": "Nearest to the guest are 2 F at 1.79 Å."}, "r2SCAN_as_relaxed_by_sites_in_the_supercell_eV": {"81": 2.06, "324": 1.79, "81, for the larger cell's form and saddle": 2.06}, "structures": {"about": "The cells are the host's r²SCAN ones. The atoms are those within 4.5 Å of the guest, in Å from it, as r²SCAN relaxed them. The saddle needn't lie beside the lowest form.", "space_group": "Fm-3m (225)", "conventional_cell_ang": [[5.439, 0.0, 0.0], [0.0, 5.439, 0.0], [0.0, 0.0, 5.439]], "supercell_ang": [[0.0, 0.0, 16.316], [16.316, 0.0, 0.0], [0.0, 16.316, 0.0]], "lowest_form": ["Co 0.00 0.00 0.00", "F -1.31 1.23 -1.31", "F -1.23 1.30 1.30", "F 1.30 -1.23 1.30", "F 1.30 1.30 -1.23", "F -1.31 -1.31 1.23", "F 1.23 -1.31 -1.31", "F 1.44 1.44 1.44", "F -1.45 -1.45 -1.45", "Ca 0.04 2.86 0.04", "Ca 0.04 0.04 2.86", "Ca 2.86 0.04 0.04", "Ca -2.86 -0.05 -0.05", "Ca -0.05 -0.05 -2.86", "Ca -0.05 -2.87 -0.05", "F -1.35 4.03 -1.35", "F -4.04 1.35 1.35", "F -1.35 -1.36 4.03", "F 1.35 1.35 -4.04", "F 4.03 -1.36 -1.35", "F 1.35 -4.04 1.35"], "highest_saddle": ["Co 0.00 0.00 0.00", "F 0.31 -1.73 0.31", "F -0.31 1.73 -0.31", "Ca -1.78 0.12 -1.79", "Ca 1.79 -0.12 1.78", "F -2.51 -1.34 -0.12", "F 0.12 1.34 2.51", "F -0.12 -1.34 -2.52", "F 2.52 1.34 0.12", "F -2.84 1.36 -0.14", "F 0.14 -1.36 2.84", "F -0.13 1.36 -2.84", "F 2.84 -1.36 0.13", "Ca -1.37 -2.84 1.41", "Ca -1.41 2.84 1.37", "Ca 1.41 -2.84 -1.37", "Ca 1.38 2.84 -1.41", "F -2.66 -1.37 2.65", "F -2.65 1.37 2.66", "F 2.65 -1.37 -2.66", "F 2.66 1.37 -2.65", "F -0.01 -4.18 -0.01", "F 0.01 4.18 0.01", "Ca -4.05 0.01 1.32", "Ca -1.32 -0.01 4.05", "Ca 1.33 0.01 -4.05", "Ca 4.05 -0.01 -1.33", "F -2.89 -1.39 -2.90", "F 2.90 1.39 2.89", "F -2.94 1.50 -2.95", "F 2.95 -1.50 2.94"]}, "warnings_in_any_run_including_those_set_aside": {"cutoff_below_recommended": "The cutoff of 420 eV is below the recommended 500 eV.", "changed_orbitals": "An atom's p, d or f electrons moved to other orbitals or atoms between two SCF runs.", "changed_spin": "The magnetic moment of an atom or the cell changed by 0.3 Bohr magnetons between two SCF runs.", "neb_electronic_states": "The barrier may be based on energies from two different electronic states.", "neb_end_point": "The last end point is at least 1.650 eV higher than another geometry on the same side of the energy maximum, so the barrier from this end point is underestimated."}, "run_times": ["a first look at one charge, with several r²SCAN relaxations side by side, in our DFT code (82 atoms): 436 s on 16 vCPUs (AMD EPYC).", "a stretch of the search, which is many r²SCAN relaxations and elastic bands, in our DFT code, 3 runs (82 atoms): 294 to 7,123 s each on 16 vCPUs (AMD EPYC).", "r²SCAN single point, in our DFT code, 4 runs (82 atoms): 14 to 40 s each on 16 vCPUs (AMD EPYC).", "a stretch of the search, which is many r²SCAN relaxations and elastic bands, in our DFT code (325 atoms): 3,411 s on 32 vCPUs (AMD EPYC).", "r²SCAN single point, at the higher cutoff and on the finer mesh, in our DFT code, 2 runs (325 atoms): 425 to 484 s each on 16 vCPUs (AMD EPYC).", "relaxations in r²SCAN and then in HSE06, in our DFT code (82 atoms): 244 s on 16 vCPUs (AMD EPYC).", "elastic bands in r²SCAN and then in HSE06, with their ends' relaxations, in our DFT code (82 atoms): 1,263 s on 16 vCPUs (AMD EPYC).", "elastic bands in r²SCAN and then in HSE06, with their ends' relaxations, in our DFT code (82 atoms): 1,078 s on 32 vCPUs (AMD EPYC).", "HSE06 single point, in our DFT code (82 atoms): 141 s on 16 vCPUs (AMD EPYC)."]}